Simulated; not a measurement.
{"formula": "YZrGa", "space_group": "P4/nmm", "property": "plasma frequency and Fermi velocity", "method": {"name": "r²SCAN", "program": "The DFT code and BoltzTraP2 26.3.1", "known_error": "In our tests on 28 metals, its plasma frequencies missed the measured ones by 13% in the median and were mostly too high, most of all in the magnets Fe and FeSn, at 1.7 and 2.6 times the measured."}, "notes": ["BoltzTraP2 interpolated the bands from 918 irreducible k-points. The sums over the Fermi surface are at 300 K, without spin–orbit coupling. The plasma frequency is Drude's, unscreened. All electrons are taken to have one mean free path λ, which isn't calculated. Correlations that make electrons heavier are left out.", "These are the figures of the magnetic order that is given, and can change much with that order."], "caution": "The crystal's structure or ground state is in some doubt; see the notes after the results.", "values": {"plasma_frequency_eV": 3.04, "rms_fermi_velocity_1e5_m_per_s": 3.34, "resistivity_times_mean_free_path_1e-16_ohm_m2": 19.5, "lowest_plasma_frequency_eV": 2.32, "highest_plasma_frequency_eV": 3.34, "resistivity_times_mean_free_path_along_best_axis_1e-16_ohm_m2": 16.6, "resistivity_times_mean_free_path_along_worst_axis_1e-16_ohm_m2": 29.5, "spin_polarisation_of_current_percent": 26}, "structure": {"origin_choice": 2, "cell": {"a": 4.247, "c": 7.915}, "sites": [["Y", "2c", 0.25, 0.25, 0.3483], ["Zr", "2a", 0.75, 0.25, 0], ["Ga", "2c", 0.25, 0.25, 0.7422]], "relaxed_in": "r²SCAN", "starting_structure": "a calculated one from the Alexandria database"}, "ground_state": {"method": "r²SCAN", "program": "dft", "energy_above_hull_meV_per_atom": 24, "magnetic_order": "ferromagnetic", "kind_of_order_is_decided_in_this_method": false}, "notes_on_the_results": {"notes": ["The plasma frequency is 3.34 eV in the ab plane and 2.32 along c, with a root mean square of 3.04.", "The resistivity times λ is 16.6 × 10⁻¹⁶ Ω m² in the ab plane and 29.5 along c, with a harmonic mean of 19.5.", "The mean plasma frequency is 2.41 eV for the majority spin and 1.85 eV for the minority spin, which add in squares. In these sums the two spins have 0.46 and 0.29 states per eV and atom, with root-mean-square velocities of 3.39 and 3.26 × 10⁵ m/s. With one relaxation time, the current's spin polarisation is 26%, in favour of the majority spin.", "The remaining notes are on the crystal's structure and ground state.", "Another structure of this formula, one from Alexandria in space group I4/mmm, lies 8 meV per atom below the crystal.", "The magnetic order is undecided, since the lowest states are too close to rank with confidence. DFT often gives a metal weak moments that the real one lacks, so this one's may not be real."]}, "run_times": {"this_property": ["r²SCAN single point with band energies, 7 runs (6 atoms, 648 k-points, spin-polarised): from 11 s (bands at 65 k-points) to 25 s (bands at 918 k-points) on 16 vCPUs (AMD EPYC), summing to 2.1 min.", "BoltzTraP2, band interpolation and Boltzmann transport, 4 runs (6 atoms, 14 bands): from 6 s (65 irreducible k-points) to 12 s (918 irreducible k-points) on 4 vCPUs (AMD EPYC), summing to 32 s.", "Together these used 36 vCPU-minutes."]}}